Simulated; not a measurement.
{"formula": "VCo2Ni", "space_group": "P4/mmm", "property": "magnetocrystalline anisotropy and orbital moments", "method": {"name": "r²SCAN with spin–orbit coupling, in the projected form, by second variation, summed by tetrahedra, without the spins' canting", "program": "dft", "known_error": "On 20 ferromagnetic metals in our tests, given their measured structures and orders, it had the measured easy direction for 16 and the anisotropy constant within a factor of two for 10, but another order can reverse its sign. r²SCAN has no unique form for spins that can tilt. On 60 random magnets with small cells, in the DFT code but with smearing, older PAW data and coarser k-meshes, the spin–orbit part in its multicollinear form, which we trust less, differed from the projected form's by a median of 21%, and had the other sign for 6."}, "notes": ["In the calculated order, spins are opposed in all of the Co–V pairs at 2.48 Å and in none of the Co–Co pairs at 2.50 Å. The real crystal's pattern can be another.", "The anisotropy is for 0 K, and includes the dipolar energy. We haven't tested the orbital moments against measurements.", "The remaining notes are on the crystal's structure and ground state.", "r²SCAN puts the magnetic metals Cr, Fe and Co too low in energy beside many of their compounds, so one that has been made can seem unstable, most of all where that element is among its competing phases.", "r²SCAN can give a metal moments that are too large, or that the real one lacks, and can choose the wrong order."], "caution": "The crystal's structure or ground state is in some doubt; see the notes after the results.", "structure": {"cell": {"a": 3.533, "c": 3.485}, "sites": [["V", "1a", 0, 0, 0], ["Co", "2e", 0, 0.5, 0.5], ["Ni", "1c", 0.5, 0.5, 0]], "relaxed_in": "r²SCAN", "starting_structure": "a calculated one from the Alexandria database"}, "values": {"anisotropy_constant_MJ_per_m3": -0.44, "anisotropy_energy_meV_per_magnetic_atom": -0.04, "easy_plane_at_right_angles_to": "c", "direction_is_clear_of_the_k_point_error": true, "field_that_turns_it_out_of_the_plane_T": 4.6, "spin_magnetisation_T": 0.24, "orbital_moments_μB": {"spins along c": {"V": -0.008, "Co": 0.044, "Ni": 0.002}, "spins along a": {"V": -0.015, "Co": 0.047, "Ni": 0.001}}}, "ground_state": {"method": "r²SCAN", "program": "dft", "energy_above_hull_meV_per_atom": 21, "magnetic_order": "ferrimagnetic"}, "notes_on_the_results": {"notes": ["Spin–orbit coupling is added to the collinear state by second variation. In r²SCAN the spin moments within atomic spheres are V −1.07, Co 1.14, Ni 0.06 μB. The magnetic atoms are taken to be those of V and Co.", "The spins lie in the plane at right angles to c. Along c they cost 0.0398 meV per magnetic atom more, so K = −0.44 MJ/m³, to within about 0.02 from the k-points and how they are summed.", "In meV per magnetic atom, the energy along a less that along c is made of −0.0265 from spin–orbit coupling in second variation with smearing, −0.0010 from removing the smearing and −0.0122 from the dipolar fields between the atoms (without a sample's shape). Half the change in each element's spin–orbit energy is V −0.0005, Co −0.0208, Ni −0.0047. That splits what two elements cause together equally between them, and would add up to the first part if second order were exact.", "Orbital moments are means over a site's atoms, projected on orthogonalised (Löwdin) atomic orbitals, in second variation, and positive where parallel to the atom's spin.", "As a magnet it has no easy axis, and so no magnetic hardness.", "The dipolar part is summed over the spin density of the run without spin–orbit coupling. It leaves out each atom's field on itself, taking an atom to be all the points that lie nearest to it.", "In its projected form, r²SCAN sees the spin density only along the direction that is being tested, so a tilt of the spins away from that direction has no exchange field. Symmetry lets the spins cant when they lie along some of these directions. The projected form leaves out the energy of that canting, which can exceed the whole anisotropy, and reverse its sign.", "The finest k-mesh has 6,912 points. The directions' energies are summed on it by tetrahedra, which have no smearing but converge more slowly with the k-mesh. The density, the spin and orbital moments and the elements' shares have a Gaussian smearing of 0.1 eV. The PAW data and the cutoff, of 561 eV, are the defaults of the DFT code.", "The remaining notes are on the crystal's structure and ground state.", "Another structure of this formula, one from the Materials Project in space group R-3m, lies 7 meV per atom below the crystal."]}, "run_times": {"this_property": ["r²SCAN single point (4 atoms, 864 k-points, spin-polarised): 13 s on 4 vCPUs (Intel Xeon).", "NumPy and SciPy, dipolar sum over the spin density: 2 s on 4 vCPUs (Intel Xeon).", "r²SCAN single point with force-theorem magnetic anisotropy, continued from the converged state (4 atoms, 864 k-points, 6,912-point k-mesh for the non-self-consistent bands, spin-polarised): 91 s on 4 vCPUs (Intel Xeon).", "Together these used 7.1 vCPU-minutes."]}}